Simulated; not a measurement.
{"formula": "Sn6AsTe3Se2", "space_group": "C2/m", "property": "plasma frequency and Fermi velocity", "method": {"name": "r²SCAN+rVV10", "program": "The DFT code and BoltzTraP2 26.3.1", "known_error": "In our tests on 28 metals, its plasma frequencies missed the measured ones by 13% in the median and were mostly too high, most of all in the magnets Fe and FeSn, at 1.7 and 2.6 times the measured."}, "notes": ["BoltzTraP2 interpolated the bands from 4069 irreducible k-points. The sums over the Fermi surface are at 300 K, without spin–orbit coupling. The plasma frequency is Drude's, unscreened. All electrons are taken to have one mean free path λ, which isn't calculated. Correlations that make electrons heavier are left out."], "values": {"plasma_frequency_eV": 3.81, "rms_fermi_velocity_1e5_m_per_s": 7.44, "resistivity_times_mean_free_path_1e-16_ohm_m2": 26.8, "lowest_plasma_frequency_eV": 3.61, "highest_plasma_frequency_eV": 4.05, "resistivity_times_mean_free_path_along_best_axis_1e-16_ohm_m2": 23.8, "resistivity_times_mean_free_path_along_worst_axis_1e-16_ohm_m2": 29.7}, "structure": {"cell": {"a": 7.453, "b": 12.937, "c": 7.486, "beta": 109.33}, "sites": [["Sn", "4i", 0.2454, 0, 0.7668], ["Sn", "8j", 0.2379, 0.1614, 0.2281], ["As", "2a", 0, 0, 0], ["Te", "2d", 0, 0.5, 0.5], ["Te", "4h", 0, 0.1668, 0.5], ["Se", "4g", 0, 0.3321, 0]], "relaxed_in": "r²SCAN+rVV10", "starting_structure": "a calculated one from the Alexandria database"}, "ground_state": {"method": "r²SCAN+rVV10", "program": "dft", "energy_above_hull_meV_per_atom": 35, "magnetic_order": "none"}, "notes_on_the_results": {"notes": ["The plasma frequency is 4.05 eV at 6° from [10−1], 3.74 at 5° from [101] and 3.61 along b, with a root mean square of 3.81. On their own k-mesh, these sums have 0.28 states per eV and atom at the Fermi level.", "The resistivity times λ is 23.8 × 10⁻¹⁶ Ω m² at 3° from [10−1], 27.6 at 2° from [101] and 29.7 along b, with a harmonic mean of 26.8."]}, "run_times": {"this_property": ["r²SCAN+rVV10 single point with band energies, 11 runs (12 atoms, 135 k-points): from 12 s (bands at 77 k-points) to 1.7 min (bands at 1,356 k-points) on 16 vCPUs (AMD EPYC), summing to 9.0 min.", "BoltzTraP2, band interpolation and Boltzmann transport, 4 runs (12 atoms, 4 bands): from 5 s (77 irreducible k-points) to 13 s (1,241 irreducible k-points) on 4 vCPUs (AMD EPYC), summing to 29 s.", "BoltzTraP2, band interpolation and Boltzmann transport (12 atoms, 4 bands, 4,069 irreducible k-points): 47 s on 32 vCPUs (AMD EPYC).", "Together these used 2.8 vCPU-hours."]}}